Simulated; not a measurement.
{"formula": "Ba5Ag", "space_group": "C2/m", "property": "magnetic ground state among collinear orders", "method": {"name": "r²SCAN", "program": "dft", "known_error": "On metals with no moment on V to Ni or in an f shell in our tests, it told rightly whether a magnet has a net moment or is an antiferromagnet in 4 of 7, gave moments to 7 of 18 that have no magnetic order, and made weak magnets' moments several times too large. Its competing phases and elements may have used any of our builds. Put on one zero, their energies agreed within 0.13 meV per atom in nine of ten, but about one magnetic run in fifty ended in another state."}, "notes": ["The moments are spins alone, and a site's is that within a sphere whose radius is about 0.4 of its atom's shortest bond.", "A label such as Ba2 counts that element's sites, in the structure's order."], "caution": "Some of these results are doubtful; see the notes after them.", "values": {"magnetic_order": "antiferromagnetic", "kind_of_order_is_decided_in_this_method": true, "net_moment_μB_per_formula_unit": 0.0, "site_moments_μB": {"Ba2": [0.08, -0.08]}}, "structure": {"cell": {"a": 15.197, "b": 4.324, "c": 11.03, "beta": 113.65}, "sites": [["Ba", "2a", 0, 0, 0], ["Ba", "4i", 0.3282, 0, 0.2237], ["Ba", "4i", 0.3811, 0, 0.6179], ["Ag", "2c", 0, 0, 0.5]], "relaxed_in": "r²SCAN", "starting_structure": "a calculated one from the Alexandria database"}, "ground_state": {"method": "r²SCAN", "program": "dft", "energy_above_hull_meV_per_atom": 16}, "notes_on_the_results": {"notes": ["By their coarse meshes of k-points, the list's energies can be several meV off.", "Spins are parallel out to 4.32 Å, and opposed in all of the Ba2–Ba2 pairs at 5.03 Å and in all at 6.24 Å. The spins form alternating (001) layers, 4.5 to 5.6 Å apart. Only some starts reach its moments, and DFT often gives such a metal moments that the real one lacks, so this one's may not be real.", "This is the lowest state found from eight collinear starts. The list's distances and energies, per magnetic atom, are from rougher runs with fewer k-points, on the structure relaxed from parallel spins. With the two compared states relaxed and with the full k-points, this state lies 16.2 meV per magnetic atom below parallel spins. The list leaves out further states, from +5.4 up. The atoms that count as magnetic here are 2/5 of the Ba."]}}